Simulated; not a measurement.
{"material": "WGe₂ on c-BN(001)", "family": "contacts to nitride semiconductors", "design": {"semiconductor": "c-BN", "face": "(001)", "contact": "WGe2"}, "name": "WGe₂ on c-BN(001)", "semiconductor": "c-BN", "semiconductor_face": "(001)", "contact": "WGe2", "contact_structure": "MoSi₂ type", "contact_space_group": "I4/mmm", "spin": "none, so any magnetic order is left out", "terminating_element": null, "segregated_element": null, "method": "Periodic cells of alternating semiconductor and contact, each with two interfaces and its own orientation of the contact, which takes the strain. The learned potential PET-MAD chose each cell's endings and arrangement. Our DFT code then relaxed all but the semiconductor's middle in r²SCAN (PAW, 480 eV). A barrier joins r²SCAN's Fermi level to the bulk's HSE06 band edges through the electrostatic potential in that middle, with spin–orbit coupling in the valence edge. It and the interface energy are means of the cell's two interfaces. The interface energy is against the bulk semiconductor and the strained contact, whose strain energy is the learned potential's, at the chemical potentials given, which are in the middle of any range that is left free, and against the pure element for any added atoms. That with no reservoir has each cell at the potentials that favour it least, of those that the two crystals allow. A relaxation has settled once its forces are under 0.12 eV/Å and the next step promises under 0.03 eV, or once they are under 0.35 eV/Å and two steps have gained under 0.03 eV.", "check_against_measurements": {"summary": "This method failed its comparison with measurements on such contacts. Against published electron barriers of 13 contacts on GaN and AlN, it was 1.16 eV off (root mean square), though studies of n-type and p-type layers differ by more than that among themselves. Within one study, the difference between two contacts was 1.00 eV off, which is worse than the 0.42 eV of predicting none. AlGaN₂, BN, most compounds and interface energies are unchecked. That comparison came before the search was made to favour stoichiometric faces, and a rerun of most of its cases was still worse than predicting none. The calculated gaps of GaN and AlN are 3.15 and 5.61 eV, against a measured 3.43 (Liu et al., MRS Proceedings) and 6.02 (Physical Review B 82, 075208, 2010). So these values are this method's, and aren't known to be a real contact's.", "properties": {}}, "notes": ["with one cell, the barrier is that of the arrangement found, and another search could give a different one", "every interface is clean and at 0 K; the search lets the outer 3 to 4 Å of each crystal mix, which for a reactive metal can take up most or all of the contact, as that may be only 11 Å thick", "the search is short and can miss the lowest arrangement, and the barriers have no image lowering or band bending", "the k-mesh is shifted to leave out the zone's centre, so states at a band's very edge aren't sampled; a negative barrier means that the Fermi level lies in the band, and its size is rough", "VASP supplied the band edges' small steps from the k-mesh to the true extrema, and the spin–orbit shift", "in choosing the cells, any more or less N than a stoichiometric face has was priced at whichever end of the semiconductor's range of chemical potentials favours it least"], "electron_barrier_eV": 2.99, "hole_barrier_eV": 2.79, "hse06_band_gap_eV": 5.78, "interface_energy_J_per_m2": 4.48, "interface_energy_with_no_reservoir_J_per_m2": 4.48, "values_are": "means over the cells", "cells_without_a_result": 0, "barrier_standard_error_eV": 0.27, "barrier_standard_error_is": "from the 0.27 eV by which such a contact's cells usually scatter", "chemical_potentials_against_the_elements_eV": {"B": -1.32, "N": -1.32, "W": 0.13, "Ge": 0.13}, "cells": [{"contact_face": "(001)", "contact_strains_percent": [-2.7, -2.8], "area_angstrom2": 52.2, "formula": "B73Ge30N73W20", "electron_barrier_eV": 2.99, "hole_barrier_eV": 2.79, "interface_energy_J_per_m2": 4.48, "rough_electron_barriers_at_the_semiconductors_upper_and_lower_faces_from_the_field_in_its_middle_eV": [2.73, 3.26], "k_mesh": [4, 4, 1], "largest_force_eV_per_angstrom": 0.284, "relaxation_settled": true, "thickest_mixed_layer_angstrom": 0.0, "contact_atoms": 50, "contact_atoms_over_3.6_angstrom_from_the_semiconductors": 30, "structure_from_the_learned_potential": {"lattice_angstrom": [[5.11, 5.11, 0.0], [-5.11, 5.11, 0.0], [0.66, 1.349, 31.311]], "species": ["Ge", "Ge", "Ge", "Ge", "Ge", "Ge", "Ge", "Ge", "Ge", "Ge", "W", "W", "W", "W", "W", "N", "B", "N", "N", "N", "N", "B", "B", "B", "B", "B", "B", "B", "B", "N", "N", "N", "N", "N", "N", "N", "N", "B", "B", "B", "B", "B", "B", "B", "B", "N", "N", "N", "N", "N", "N", "N", "N", "B", "B", "B", "B", "B", "B", "B", "B", "N", "N", "N", "N", "N", "N", "N", "N", "B", "B", "B", "B", "B", "B", "B", "B", "N", "N", "N", "N", "N", "N", "N", "N", "B", "B", "B", "B", "B", "B", "B", "B", "N", "N", "N", "N", "N", "N", "N", "N", "B", "B", "B", "B", "B", "B", "B", "B", "N", "N", "N", "N", "N", "N", "N", "N", "B", "B", "B", "B", "B", "B", "B", "B", "N", "N", "N", "N", "N", "N", "N", "N", "B", "B", "B", "B", "B", "B", "B", "B", "N", "N", "N", "N", "N", "N", "N", "N", "B", "B", "B", "B", "B", "B", "B", "B", "N", "N", "N", "N", "W", "W", "W", "W", "W", "Ge", "Ge", "Ge", "Ge", "Ge", "Ge", "Ge", "Ge", "Ge", "Ge", "W", "W", "W", "W", "W", "Ge", "Ge", "Ge", "Ge", "Ge", "Ge", "Ge", "Ge", "Ge", "Ge", "W", "W", "W", "W", "W"], "cartesian_positions_angstrom": [[2.344, 2.647, -12.324], [-0.707, 3.641, -12.324], [-3.786, 4.678, -12.304], [3.373, 5.725, -12.303], [0.271, 6.736, -12.309], [1.386, 4.72, -10.868], [-1.861, 5.645, -10.827], [2.309, 7.706, -10.802], [-0.675, 8.911, -10.78], [0.334, 1.552, -10.701], [-0.776, 3.665, -9.724], [2.445, 2.659, -9.695], [0.244, 6.766, -9.645], [3.399, 5.704, -9.342], [-3.776, 4.598, -9.275], [0.146, 5.055, -8.444], [1.514, 4.391, -8.353], [-1.282, 7.591, -8.109], [-1.279, 2.442, -8.101], [1.242, 7.826, -8.092], [1.34, 2.884, -7.958], [-5.049, 5.113, -7.306], [2.539, 7.657, -7.276], [-0.022, 7.728, -7.255], [-0.005, 2.559, -7.24], [-2.863, 5.066, -7.215], [2.647, 5.097, -7.184], [-2.51, 7.652, -7.172], [0.014, 5.119, -7.031], [0.02, 1.271, -6.356], [-2.584, 6.342, -6.349], [-2.567, 3.837, -6.34], [2.536, 6.373, -6.326], [-0.023, 8.973, -6.321], [-0.003, 6.401, -6.302], [-0.032, 3.846, -6.273], [2.633, 3.837, -6.261], [-1.275, 1.276, -5.43], [1.26, 8.942, -5.412], [1.266, 1.266, -5.411], [-1.293, 6.374, -5.398], [-1.306, 3.842, -5.391], [1.302, 3.836, -5.382], [1.283, 6.389, -5.39], [-1.251, 8.963, -5.379], [-1.285, 2.55, -4.521], [-3.836, 5.109, -4.51], [1.28, 2.548, -4.512], [1.272, 7.667, -4.51], [3.846, 5.127, -4.496], [-1.272, 7.662, -4.51], [1.285, 5.111, -4.5], [-1.294, 5.11, -4.502], [5.114, 5.114, -3.594], [-0.005, 2.556, -3.606], [-2.557, 2.556, -3.606], [-2.56, 5.108, -3.598], [2.565, 2.554, -3.604], [2.561, 5.115, -3.597], [-0.002, 5.11, -3.608], [-0.004, 7.659, -3.601], [0.0, 1.278, -2.71], [0.0, 3.832, -2.71], [-2.555, 3.832, -2.71], [-2.555, 6.387, -2.71], [2.555, 3.832, -2.71], [2.555, 6.387, -2.71], [0.0, 6.387, -2.71], [0.0, 8.942, -2.71], [-3.832, 3.832, -1.807], [1.278, 1.278, -1.807], [3.832, 6.387, -1.807], [-1.278, 3.832, -1.807], [-1.278, 6.387, -1.807], [3.832, 3.832, -1.807], [1.278, 3.832, -1.807], [1.278, 6.387, -1.807], [-3.832, 5.11, -0.903], [1.278, 2.555, -0.903], [-1.278, 2.555, -0.903], [-1.278, 5.11, -0.903], [-1.278, 7.665, -0.903], [3.832, 5.11, -0.903], [1.278, 5.11, -0.903], [1.278, 7.665, -0.903], [-2.555, 2.555, 0.0], [-2.555, 5.11, 0.0], [5.11, 5.11, 0.0], [0.0, 2.555, 0.0], [0.0, 5.11, 0.0], [0.0, 7.665, 0.0], [2.555, 2.555, 0.0], [2.555, 5.11, 0.0], [-2.555, 3.832, 0.903], [-2.555, 6.387, 0.903], [0.0, 1.278, 0.903], [0.0, 3.832, 0.903], [0.0, 6.387, 0.903], [0.0, 8.942, 0.903], [2.555, 3.832, 0.903], [2.555, 6.387, 0.903], [3.832, 6.387, 1.807], [-1.278, 3.832, 1.807], [-3.832, 3.832, 1.807], [1.278, 1.278, 1.807], [1.278, 3.832, 1.807], [1.278, 6.387, 1.807], [-1.278, 6.387, 1.807], [3.832, 3.832, 1.807], [-1.278, 2.555, 2.71], [-1.278, 5.11, 2.71], [-3.832, 5.11, 2.71], [1.278, 2.555, 2.71], [1.278, 5.11, 2.71], [1.278, 7.665, 2.71], [-1.278, 7.665, 2.71], [3.832, 5.11, 2.71], [5.112, 5.112, 3.609], [0.0, 2.558, 3.611], [2.554, 7.662, 3.602], [-2.559, 5.108, 3.602], [2.561, 2.556, 3.608], [2.555, 5.113, 3.6], [0.003, 5.107, 3.604], [-0.002, 7.668, 3.608], [2.57, 3.843, 4.501], [-2.559, 6.382, 4.5], [-0.004, 3.837, 4.506], [-2.56, 3.827, 4.501], [2.546, 6.386, 4.51], [-0.005, 6.387, 4.511], [0.002, 8.951, 4.518], [0.003, 1.268, 4.52], [-1.292, 6.358, 5.377], [1.288, 3.854, 5.374], [-3.818, 6.384, 5.399], [-1.288, 3.818, 5.395], [3.817, 6.394, 5.404], [1.276, 6.388, 5.4], [3.839, 3.852, 5.41], [-3.826, 3.839, 5.408], [1.273, 2.579, 6.259], [-1.265, 7.66, 6.286], [-1.309, 2.532, 6.297], [-1.297, 5.11, 6.312], [1.296, 5.104, 6.313], [1.278, 7.709, 6.341], [-3.792, 5.095, 6.353], [3.816, 5.117, 6.378], [2.55, 2.564, 7.032], [0.012, 7.496, 7.129], [-0.052, 2.576, 7.183], [-2.522, 4.844, 7.209], [2.525, 5.357, 7.216], [0.04, 0.14, 7.205], [-0.004, 5.087, 7.225], [2.549, 7.655, 7.305], [-0.163, 3.821, 8.032], [0.124, 6.369, 8.05], [0.103, 1.363, 8.061], [-2.548, 7.662, 8.372], [-2.035, 3.942, 9.234], [1.95, 6.143, 9.278], [5.054, 5.103, 9.489], [0.951, 2.912, 9.554], [-1.087, 7.069, 9.581], [2.982, 4.119, 10.614], [0.992, 8.139, 10.611], [-0.031, 4.996, 10.697], [-3.07, 5.899, 10.704], [-1.153, 1.954, 10.718], [1.961, 6.049, 12.156], [-2.092, 3.983, 12.167], [0.982, 2.957, 12.18], [-0.072, 10.111, 12.175], [-1.077, 7.086, 12.185], [-1.089, 1.95, 13.52], [2.998, 4.005, 13.535], [-3.126, 6.026, 13.527], [0.967, 8.085, 13.53], [-0.062, 5.013, 13.522], [-0.06, 10.126, 14.869], [-1.083, 7.056, 14.865], [-2.103, 3.99, 14.871], [1.984, 6.038, 14.865], [0.96, 2.969, 14.873], [-1.082, 1.949, 16.312], [3.008, 3.991, 16.304], [-3.127, 6.034, 16.309], [0.956, 8.082, 16.307], [-0.063, 5.014, 16.308], [-2.113, 3.988, 17.658], [1.984, 6.044, 17.634], [0.962, 2.962, 17.66], [-0.062, 10.136, 17.663], [-1.093, 7.054, 17.651]]}, "structure_relaxed_in_r2scan": {"lattice_angstrom": [[5.11, 5.11, 0.0], [-5.11, 5.11, 0.0], [0.702, 1.345, 31.418]], "species": ["Ge", "Ge", "Ge", "Ge", "Ge", "Ge", "Ge", "Ge", "Ge", "Ge", "W", "W", "W", "W", "W", "N", "B", "N", "N", "N", "N", "B", "B", "B", "B", "B", "B", "B", "B", "N", "N", "N", "N", "N", "N", "N", "N", "B", "B", "B", "B", "B", "B", "B", "B", "N", "N", "N", "N", "N", "N", "N", "N", "B", "B", "B", "B", "B", "B", "B", "B", "N", "N", "N", "N", "N", "N", "N", "N", "B", "B", "B", "B", "B", "B", "B", "B", "N", "N", "N", "N", "N", "N", "N", "N", "B", "B", "B", "B", "B", "B", "B", "B", "N", "N", "N", "N", "N", "N", "N", "N", "B", "B", "B", "B", "B", "B", "B", "B", "N", "N", "N", "N", "N", "N", "N", "N", "B", "B", "B", "B", "B", "B", "B", "B", "N", "N", "N", "N", "N", "N", "N", "N", "B", "B", "B", "B", "B", "B", "B", "B", "N", "N", "N", "N", "N", "N", "N", "N", "B", "B", "B", "B", "B", "B", "B", "B", "N", "N", "N", "N", "W", "W", "W", "W", "W", "Ge", "Ge", "Ge", "Ge", "Ge", "Ge", "Ge", "Ge", "Ge", "Ge", "W", "W", "W", "W", "W", "Ge", "Ge", "Ge", "Ge", "Ge", "Ge", "Ge", "Ge", "Ge", "Ge", "W", "W", "W", "W", "W"], "cartesian_positions_angstrom": [[2.342, 2.645, -12.358], [-0.726, 3.654, -12.359], [-3.795, 4.697, -12.337], [3.386, 5.73, -12.351], [0.26, 6.755, -12.362], [1.364, 4.715, -10.932], [-1.887, 5.646, -10.851], [2.296, 7.71, -10.82], [-0.686, 8.912, -10.841], [0.345, 1.629, -10.739], [-0.811, 3.703, -9.713], [2.472, 2.671, -9.729], [0.233, 6.775, -9.653], [3.461, 5.682, -9.326], [-3.808, 4.606, -9.3], [0.152, 5.065, -8.455], [1.526, 4.4, -8.365], [-1.266, 7.574, -8.136], [-1.26, 2.459, -8.124], [1.24, 7.811, -8.117], [1.358, 2.88, -7.987], [-5.176, 5.118, -7.292], [2.543, 7.668, -7.307], [-0.02, 7.734, -7.268], [0.006, 2.564, -7.253], [-2.826, 5.062, -7.266], [2.695, 5.088, -7.178], [-2.497, 7.642, -7.199], [0.037, 5.121, -7.044], [0.014, 1.281, -6.357], [-2.579, 6.34, -6.361], [-2.572, 3.843, -6.358], [2.542, 6.386, -6.339], [-0.032, 8.97, -6.321], [0.006, 6.396, -6.306], [-0.03, 3.845, -6.28], [2.62, 3.822, -6.267], [-1.28, 1.286, -5.444], [1.257, 8.945, -5.433], [1.264, 1.263, -5.43], [-1.29, 6.364, -5.423], [-1.312, 3.839, -5.413], [1.3, 3.836, -5.396], [1.291, 6.391, -5.414], [-1.261, 8.945, -5.392], [-1.283, 2.554, -4.524], [-3.842, 5.107, -4.513], [1.281, 2.554, -4.519], [1.277, 7.664, -4.518], [3.836, 5.12, -4.509], [-1.278, 7.648, -4.514], [1.282, 5.116, -4.504], [-1.29, 5.105, -4.51], [5.101, 5.114, -3.613], [-0.003, 2.554, -3.619], [-2.554, 2.557, -3.618], [-2.563, 5.11, -3.614], [2.559, 2.55, -3.613], [2.56, 5.114, -3.61], [-0.003, 5.109, -3.612], [-0.004, 7.659, -3.616], [0.0, 1.278, -2.71], [0.0, 3.832, -2.71], [-2.555, 3.832, -2.71], [-2.555, 6.387, -2.71], [2.555, 3.832, -2.71], [2.555, 6.387, -2.71], [0.0, 6.387, -2.71], [0.0, 8.942, -2.71], [-3.832, 3.832, -1.807], [1.278, 1.278, -1.807], [3.832, 6.387, -1.807], [-1.278, 3.832, -1.807], [-1.278, 6.387, -1.807], [3.832, 3.832, -1.807], [1.278, 3.832, -1.807], [1.278, 6.387, -1.807], [-3.832, 5.11, -0.903], [1.278, 2.555, -0.903], [-1.278, 2.555, -0.903], [-1.278, 5.11, -0.903], [-1.278, 7.665, -0.903], [3.832, 5.11, -0.903], [1.278, 5.11, -0.903], [1.278, 7.665, -0.903], [-2.555, 2.555, 0.0], [-2.555, 5.11, 0.0], [5.11, 5.11, 0.0], [0.0, 2.555, 0.0], [0.0, 5.11, 0.0], [0.0, 7.665, 0.0], [2.555, 2.555, 0.0], [2.555, 5.11, 0.0], [-2.555, 3.832, 0.903], [-2.555, 6.387, 0.903], [0.0, 1.278, 0.903], [0.0, 3.832, 0.903], [0.0, 6.387, 0.903], [0.0, 8.942, 0.903], [2.555, 3.832, 0.903], [2.555, 6.387, 0.903], [3.832, 6.387, 1.807], [-1.278, 3.832, 1.807], [-3.832, 3.832, 1.807], [1.278, 1.278, 1.807], [1.278, 3.832, 1.807], [1.278, 6.387, 1.807], [-1.278, 6.387, 1.807], [3.832, 3.832, 1.807], [-1.278, 2.555, 2.71], [-1.278, 5.11, 2.71], [-3.832, 5.11, 2.71], [1.278, 2.555, 2.71], [1.278, 5.11, 2.71], [1.278, 7.665, 2.71], [-1.278, 7.665, 2.71], [3.832, 5.11, 2.71], [5.11, 5.108, 3.614], [0.0, 2.549, 3.614], [2.555, 7.66, 3.613], [-2.556, 5.105, 3.608], [2.558, 2.552, 3.607], [2.556, 5.114, 3.609], [-0.001, 5.104, 3.611], [-0.002, 7.669, 3.615], [2.561, 3.837, 4.505], [-2.553, 6.381, 4.508], [-0.006, 3.83, 4.509], [-2.554, 3.829, 4.508], [2.546, 6.384, 4.519], [-0.005, 6.384, 4.514], [0.0, 8.952, 4.525], [-0.003, 1.264, 4.522], [-1.287, 6.358, 5.405], [1.281, 3.851, 5.395], [-3.824, 6.369, 5.408], [-1.285, 3.818, 5.419], [3.819, 6.383, 5.424], [1.272, 6.389, 5.416], [3.832, 3.854, 5.422], [-3.823, 3.842, 5.422], [1.27, 2.567, 6.262], [-1.262, 7.665, 6.302], [-1.301, 2.527, 6.307], [-1.29, 5.105, 6.335], [1.288, 5.11, 6.321], [1.278, 7.704, 6.338], [-3.804, 5.092, 6.36], [3.813, 5.11, 6.378], [2.544, 2.553, 7.038], [0.028, 7.549, 7.152], [-0.047, 2.579, 7.201], [-2.524, 4.845, 7.247], [2.515, 5.341, 7.234], [0.026, 0.082, 7.224], [-0.002, 5.1, 7.26], [2.551, 7.667, 7.303], [-0.142, 3.823, 8.054], [0.136, 6.412, 8.064], [0.077, 1.321, 8.068], [-2.564, 7.631, 8.382], [-2.05, 3.914, 9.256], [1.985, 6.148, 9.256], [5.149, 5.156, 9.518], [0.95, 2.928, 9.55], [-1.098, 7.049, 9.59], [3.021, 4.112, 10.633], [0.987, 8.13, 10.64], [-0.029, 5.001, 10.732], [-3.021, 5.908, 10.77], [-1.122, 1.95, 10.764], [1.998, 6.054, 12.216], [-2.073, 3.981, 12.233], [1.008, 2.964, 12.239], [-0.034, 10.114, 12.225], [-1.039, 7.092, 12.237], [-1.053, 1.951, 13.57], [3.028, 4.011, 13.573], [-3.087, 6.033, 13.583], [1.006, 8.092, 13.59], [-0.035, 5.015, 13.55], [-0.026, 10.138, 14.913], [-1.053, 7.066, 14.912], [-2.063, 3.995, 14.92], [2.007, 6.045, 14.913], [0.994, 2.966, 14.916], [-1.053, 1.962, 16.381], [3.039, 4.004, 16.373], [-3.094, 6.038, 16.378], [0.985, 8.085, 16.374], [-0.02, 5.017, 16.38], [-2.077, 3.993, 17.748], [2.021, 6.057, 17.705], [1.0, 2.968, 17.722], [-0.024, 10.147, 17.726], [-1.055, 7.054, 17.705]]}}], "run_times": ["structure search with the learned potential PET-MAD (196 atoms): 753 s on 16 vCPUs (Intel Xeon).", "r²SCAN relaxation in our DFT code (196 atoms): 243 s on 16 vCPUs (AMD EPYC).", "r²SCAN single point in our DFT code (196 atoms): 436 s on 16 vCPUs (AMD EPYC)."]}